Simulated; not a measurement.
{"step": "Ni(CH2CHCH2)2* → Ni(CH2CHCH2)(CH2CCH2)* + H*", "covered_by": "Cl*, 6 in the cell, or 5.7 a nm²", "face": "δ-Ni₂Si(100)", "about": "Part of a network of reactions for the thermal atomic layer deposition of Ni2Si on itself. The slab was cut from the crystal at rev-vdW-DF2's lattice (a = 5.016, b = 3.715, c = 7.040 Å), and is 6.9 Å thick, with its lowest 44% of atoms held and Ni outermost. In rev-vdW-DF2 it had the lowest surface energy, by only 1 to 3%, of 57 endings of 9 low-index faces that aren't polar, each in its smallest cell, at chemical potentials midway between those of the film's equilibria with its two neighbouring solids. In rev-vdW-DF2's tests of this slab with Cl, CO and an adatom, a finer k-mesh than the energies' moved an energy of adsorption by up to 0.007 eV (0.5%), a wider cell (where the site was the same) by 0.009 eV (0.7%), and more held layers by 0.07 eV (5.0%), where the percentages are of those energies' mean size. The film is taken to be this form of the crystal, though it may grow in another, or be amorphous.", "method": "Plane-wave PAW DFT in our DFT code. rev-vdW-DF2 made the structures and vibrations, from starts that learned potentials proposed, and r²SCAN+rVV10, optB88-vdW and RPBE are single points on those structures. optB88-vdW is close kin to rev-vdW-DF2, so their agreement shows little. RPBE has no dispersion, so it binds large fragments too weakly, to the slab and to each other. A star marks what is adsorbed. Energies are electronic, with no zero-point energy unless they say so. PET-MAD ran with D3 dispersion. The slab is Ni48Si24, with its lowest 32 atoms held, in a cell of 1.05 nm² by 25 Å, with a dipole correction. Its k-mesh is 2×2 shifted for structures and 3×3 for energies, which are extrapolated from a Gaussian smearing of 0.2 eV. Each energy had a search for lower electronic states. rev-vdW-DF2's also tested for a magnet, and the other methods have spin only where it found one. In a bond or a structure the slab's atoms are marked (s) and the layer's (l), and z is from the slab's highest atom under the layer alone. Atoms count as bonded within 1.22 times the sum of their covalent radii plus 0.1 Å, and hollows of different stacking aren't told apart. Wavenumbers are with the slab held still, so by the reduced mass the stretch of a bond to one of its atoms is too low, by up to about half where that atom is much the lighter. The layer is held still too, so the stretch of a heavy atom's bond to one of its light atoms can be several times too low. The layer's copies are spectators, and whatever the equation names is added to them. Every structure has that same count, which stay whole on the slab but are arranged anew, and its energy is taken against the layer alone, as its own search arranged it, which needn't be the lowest way. What is added can squeeze the spectators into the rest of a small cell, which can cost more than on a wide face at this coverage. Only a metal atom that is added, bare or in a complex, may bond to spectators, and not if one of its ligands is their like. Any other bond to one counts as another species, and so as another step. Whether such a layer would form, or last at a process's temperature, isn't tested here. Each reactant and product is at its lowest found, in a cell of its own with the whole layer. But Ni(CH2CHCH2)2* was sought by landing the free molecule, so a lower form may lie behind a barrier. A path may pass through such a form, and the values still count from the given one.", "the_layer_alone_in_rev-vdW-DF2": {"copies_by_their_bonds": {"Cl to 2 Ni": 4, "Cl to 1 Ni and 1 Si": 2}}, "search": "The learned potential PET-MAD began 18 scans and 40 guesses with the bonds half made, tried tops in 64 further arrangements of the spectators, and refined the lowest. A further search put DFT's top on the clean face among the spectators. DFT tried only the lowest few paths, and a lower one may exist. Moves between sites, of the spectators too, are taken to be faster than the step.", "known_errors": ["Against 15 barriers of small molecules on Ru, Rh, Ir and NiAl, derived from measurements (three are those of functionals that match molecular beams, one of them RPBE), the mean absolute error was 0.41 eV (46% of the mean size) in rev-vdW-DF2, 0.50 (55%) in r²SCAN+rVV10, 0.35 (39%) in optB88-vdW and 0.16 (18%) in RPBE. On average rev-vdW-DF2 put the 7 from the gas 0.56 eV (77%) too low, the 5 splittings on the surface 0.29 eV (31%) too low and the 3 recombinations 0.28 eV (22%) too high. In rev-vdW-DF2, 29 differences between them of over 0.2 eV (0.87 on average) were 58% off, and 86% had the right sign. So rev-vdW-DF2 missed our pass mark (0.2 eV and 25%, with differences under 50% off and 85% right in sign). RPBE met it. Trends between faces are barely tested. No measured case had a halogen, a precursor or a large ligand, or was on Mo or a silicide.", "In all 26 whole reactions that were checked against tabulated enthalpies (of metal halides, carbonyls and RuO₄), all four methods put the way from the gaseous precursor to the film too far uphill, by a mean 1.6 to 1.9 eV a molecule (47% to 57% of the mean size). Their spread doesn't show this error, and how it's shared among the steps is unknown.", "That check is of clean faces. Among spectators only two values were checked, water's binding among O on Ru and CO's barrier to burning among O on Rh (with 0.44 of a layer, against the measured 0.5), and the mean absolute error was 0.18 eV (20% of the mean size) in rev-vdW-DF2, 0.33 (37%) in r²SCAN+rVV10, 0.18 (21%) in optB88-vdW and 0.27 (30%) in RPBE. These are too few for a pass.", "A lower arrangement may exist. A fragment that is no step's reactant has seldom had such a start.", "Of 161 random states and tops on covered faces, a search twice as long from another seed found one lower by over 0.1 eV for 29 (18%), by 1.12 eV at most, and only a higher one for 25. It found one for 1 of the 2 that had none.", "In 14 random cases with no spin in the narrower cells, VASP's r²SCAN+rVV10 gave the saddles' heights over their two ends within 0.008 eV of this program's on average (1.0% of their mean size), and 0.04 eV at worst."], "outcome": "The top is a saddle that was converged on DFT's forces, with a negative curvature along its mode. DFT relaxations from its two sides gave the structures before and after it. Those could stop at 0.05 eV/Å, so either may be a shelf and no true minimum. It's the highest point of a path of several stages, not all of which DFT followed.", "top_above_the_reactants_eV": {"covered": {"rev-vdW-DF2": 1.13, "r²SCAN+rVV10": 1.14, "optB88-vdW": 1.14, "RPBE": 1.21, "range": "0.08 eV, 7% of their mean size (0.01 eV without RPBE)"}, "clean": {"rev-vdW-DF2": 0.98, "r²SCAN+rVV10": 0.97, "optB88-vdW": 1.05, "RPBE": 1.13}}, "top_above_the_free_molecule_eV": {"covered": {"rev-vdW-DF2": -0.55, "r²SCAN+rVV10": -0.87, "optB88-vdW": -0.56, "RPBE": 1.8, "range": "2.67 eV, 283% of their mean size (0.32 eV without RPBE)", "signs": "differ, but only by RPBE's"}, "clean": {"rev-vdW-DF2": -2.07, "r²SCAN+rVV10": -2.4, "optB88-vdW": -1.87, "RPBE": -0.24}}, "rise_of_the_top_from_the_clean_face_eV": {"rev-vdW-DF2": 1.52, "r²SCAN+rVV10": 1.53, "optB88-vdW": 1.31, "RPBE": 2.04, "range": "0.73 eV, 46% of their mean size (0.22 eV without RPBE)", "signs": "agree"}, "entrance": "PET-MAD pressed the molecule through the layer onto the slab and lifted it off in several ways, and DFT relaxed only the highest point of the lowest one or two, with the height of its centre held and springs that keep its bonds from stretching far, which can raise it. A point whose layer then moved by over 0.8 Å is passed over, so the easiest way in may be lower. It lay 3.6 Å from the slab, and at -0.53 eV against the free molecule in rev-vdW-DF2. So no clear barrier over the gas was seen, but the potential may hide one further in. The layer moved by up to 0.3 Å in that relaxation, so a point further in may lie higher.", "rates": {"about": "By transition-state theory, at kT/h over the highest in free energy of the top and the two sides, with no tunnelling, diffusion or count of equivalent paths. Where two fragments meet, a constant is per site, and is to be multiplied by both coverages. The adsorbate's atoms vibrate harmonically on a rigid slab, with imaginary modes and those under 50 cm⁻¹ raised to that, which understates the entropy of what is loosely bound. They leave out the layer's own vibrations and the entropy of its arrangements. The products apart have no energy here, so no rise to them is counted.", "°C": [200, 300, 400], "forward": {"rev-vdW-DF2_zero_point_change_to_the_top_eV": -0.15, "rev-vdW-DF2_prefactor_over_the_top_at_300_°C_per_s": "9.1e+12", "log10_rate_constant_per_s": {"rev-vdW-DF2": [2.5, 4.4, 5.7], "r²SCAN+rVV10": [2.3, 4.2, 5.6], "optB88-vdW": [2.4, 4.3, 5.6], "RPBE": [1.6, 3.6, 5.1], "range": [0.9, 0.8, 0.6], "range_without_RPBE": [0.2, 0.2, 0.1]}}, "from_the_gas": {"about": "Of an ideal gas that is trapped at every collision, and then either leaves or takes this step, on 15 sites a nm². It assumes a free way to where the path begins, which may be a ready hole in the layer, so the real chance may be orders of magnitude lower.", "collisions_per_site_and_s_at_10_Pa": [6800.0, 6200.0, 5700.0], "log10_chance_per_collision_if_the_way_in_is_free": {"rev-vdW-DF2": [-0.1, -0.5, -1.1], "r²SCAN+rVV10": [0.0, 0.0, 0.0], "optB88-vdW": [-0.1, -0.4, -1.0], "RPBE": [-24.3, -21.0, -18.7], "range": [24.3, 21.0, 18.7], "range_without_RPBE": [0.1, 0.5, 1.1]}}}, "in_rev-vdW-DF2": {"apart": {"Ni(CH2CHCH2)2*": "Ni to 2 Ni and 1 Si; C to 2 Ni; C to 1 Ni; C to 1 Ni and 1 Si; Ni to a spectator's Cl", "H*": "H to 2 Ni"}, "along_the_path": {"before": {"eV_against_the_top_on_the_structures_mesh": -0.69, "parting_C13–H14_Å": 1.13, "bonded": "Ni to 2 Ni and 1 Si; C to 1 Ni (×2); C to 1 Si"}, "top": {"eV_against_the_top_on_the_structures_mesh": 0.0, "parting_C13–H14_Å": 1.71, "bonded": "Ni to 2 Ni and 1 Si; C to 1 Ni (×2); H to 1 Ni; C to 1 Si"}, "after": {"eV_against_the_top_on_the_structures_mesh": -0.17, "parting_C13–H14_Å": 2.34, "bonded": "Ni to 2 Ni and 1 Si; C to 1 Ni (×2); H to 2 Ni; C to 1 Si"}}, "at_the_top": {"bonds_to_the_slab_Å": {"Ni1–Ni(s)": [2.45, 2.51], "Ni1–Si(s)": [2.48], "C7–Ni(s)": [1.99], "C13–Ni(s)": [1.9], "H14–Ni(s)": [1.54], "C15–Si(s)": [1.92]}, "own_bonds_Å": {"Ni1–C2": 2.04, "Ni1–C5": 2.1, "C2–C5": 1.4, "C5–C7": 1.44, "Ni1–C10": 2.14, "Ni1–C13": 2.02, "C10–C13": 1.38, "C13–C15": 1.48}, "bader_charge_e": -0.43, "bader_charges_e": {"Ni1": 0.36, "C2": -0.1, "C5": -0.08, "C7": -0.14, "C10": -0.1, "C13": -0.23, "C15": -0.6}, "work_function_eV": {"the_layer_alone": 5.86, "with_it": 5.01}, "wavenumbers_cm-1": "797i 84 98 109 123 146 187 209 253 288 348 361 376 412 430 440 478 614 629 680 712 721 737 896 909 923 926 951 977 1003 1070 1096 1121 1194 1225 1331 1354 1375 1426 1463 1493 1659 2927 2976 2982 2998 3023 3027 3092 3121 3136", "to_the_nearest_spectators_Å": ["H8–Cl(l) 2.59", "H3–Cl(l) 2.69", "H6–Cl(l) 2.86"], "structure_Å": "Ni1 0.00 0.00 1.46; C2 1.19 -0.03 3.12; H3 2.07 0.56 2.84; H4 0.66 0.30 4.01; C5 1.06 -1.35 2.67; H6 0.25 -1.97 3.08; C7 2.02 -1.99 1.82; H8 2.00 -3.09 1.84; H9 3.04 -1.58 1.87; C10 -1.41 0.84 2.83; H11 -0.98 1.79 3.14; H12 -1.71 0.15 3.62; C13 -1.92 0.63 1.56; H14 -2.65 1.86 0.62; C15 -2.89 -0.44 1.23; H16 -2.59 -1.41 1.65; H17 -3.90 -0.19 1.61; Si(s) 0.93 0.82 -0.70; Ni(s) 1.53 -1.36 0.00; Ni(s) -1.26 1.56 0.04; Si(s) -2.88 -0.48 -0.68; Cl(l) 3.22 -5.34 1.41; Cl(l) 4.05 1.36 1.21; Cl(l) -0.91 -3.78 1.19"}}, "notes": ["Ni(CH2CHCH2)2* is bound differently on the clean face (Ni to 3 Ni and 2 Si; C to 1 Ni (×4); C to 2 Ni; H to 1 Ni), so the two faces' values are of unlike states.", "The two faces' tops are bound in unlike ways, so their difference includes a change of path.", "In RPBE the reactant lies above the free molecule at this structure, so barriers and rates from that state mean little there."], "run_times": ["a search for a fragment's layers with the learned potential PET-MAD (86 atoms): 2,637 s on 16 vCPUs (AMD EPYC).", "anneals by molecular dynamics, and relaxations with a learned potential, and not DFT (78 atoms): 63 s on one shared H100.", "relaxations with a learned potential, and not DFT (78 atoms): 1 s on one shared H100.", "rev-vdW-DF2 relaxation of a slab in our DFT code, 5 runs (78 atoms): 54 to 83 s each on 16 vCPUs (AMD EPYC, Intel Xeon).", "rev-vdW-DF2 single point on a slab in our DFT code, with a search for lower electronic states, 4 runs (78 to 95 atoms): 24 to 403 s each on 16 vCPUs (AMD EPYC, Intel Xeon).", "a search for a fragment's poses with the learned potential PET-MAD (89 atoms): 1,311 s on 16 vCPUs (AMD EPYC).", "a search for a step's saddles with the learned potential PET-MAD, 3 runs (89 to 95 atoms): 666 to 3,152 s each on 16 vCPUs (AMD EPYC, Intel Xeon).", "a search for a fragment's poses among spectators with the learned potential PET-MAD (95 atoms): 1,288 s on 16 vCPUs (Intel Xeon).", "rev-vdW-DF2 search for a saddle and its ends in our DFT code, with the learned potential PET-MAD choosing the steps, 2 runs (95 atoms): 1,347 to 1,539 s each on 16 vCPUs (Intel Xeon).", "r²SCAN+rVV10 single point on a slab in our DFT code, with a search for lower electronic states, 2 runs (78 to 95 atoms): 133 to 321 s each on 16 vCPUs (AMD EPYC, Intel Xeon).", "optB88-vdW single point on a slab in our DFT code, with a search for lower electronic states, 2 runs (78 to 95 atoms): 68 to 86 s each on 16 vCPUs (AMD EPYC, Intel Xeon).", "RPBE single point on a slab in our DFT code, with a search for lower electronic states, 2 runs (78 to 95 atoms): 35 to 42 s each on 16 vCPUs (AMD EPYC).", "rev-vdW-DF2 force constants of an adsorbate by finite differences in our DFT code, 3 runs (95 atoms): 512 to 1,415 s each on 16 vCPUs (AMD EPYC, Intel Xeon)."]}